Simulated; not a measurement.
{"material": "amorphous SiO₂/largely crystalline HfO₂ with an oxide layer of 50% Tb and 50% Tm", "family": "dipole layers between amorphous silica and largely crystalline hafnia", "design": {"dopant": "Tb", "codopant": "Tm", "share": 50}, "added_cations_1e14_per_cm2": {"Tb": 3.63, "Tm": 3.63}, "method": "Learned potentials made this structure. NEP89 quenched the two films, and PET-MAD relaxed them, and then, with every mass set to 25 u, melted the middle of the stack at 5000 K, held it at 3200 K for 4.5 ps, cooled it to 1400 K in 9 ps and then to 100 K, and relaxed it. r²SCAN in our DFT code at 500 eV (PAW, Γ point, dipole correction) then relaxed it for up to 12 steps, towards 0.12 eV/Å. Atoms tagged 0 stayed where the potentials put them, and those tagged 2 moved as one body. The undoped stacks' and crystalline oxides' values were calculated beforehand in our DFT code, with the same PAW files. A threshold shift is the vacuum step of a blank, which is the same stack with a layer of HfO₂, less this stack's. The learned potential is poor for open 4f shells, so it melted Y in place of Tb, and only the DFT relaxation tells the two apart. There Tb is trivalent, with its 4f electrons held in the core, so their levels are left out of the gap. The learned potential is poor for open 4f shells, so it melted Lu in place of Tm, and only the DFT relaxation tells the two apart. There Tm is trivalent, with its 4f electrons held in the core, so their levels are left out of the gap.", "check_against_measurements": "This method missed its check: for six elements, differences between mean shifts were 0.32 V off, where 0.25 was allowed and predicting no change gives 0.44. That supports a large change's direction, and not its size. The other quantities are unchecked. No measured shift was compared for Tb. No measured shift was compared for Tm.", "limits": "There is no silicon channel, gate metal or fixed charge, and the layer was put at the interface by hand. The potentials have no explicit long-range electrostatics. PET-MAD's energies favour large dipoles more than r²SCAN's do, so it probably exaggerates differences between layers. The slab's free faces can set its gap. The melt's height is fixed by an assumed volume for each oxide, which the added thickness mostly repeats.", "note": "This is one small glass. Its step scatters from glass to glass by 0.6 to 1.2 V, depending on the layer, so only the mean of many is a prediction. A state's shares are as our DFT code divides it among the atoms, and another division would give other shares.", "caution": "Some of these results are doubtful; see the notes after them.", "zero_of_the_shifts": "The blank only adds HfO₂ to HfO₂, which should shift nothing, yet its vacuum step lies 0.26 ± 0.05 V from that of the stack with no layer, for an unknown cause. So the zero of these shifts is unsure by about that much, and those from the blank were mostly more negative than the measured ones.", "threshold_shift_of_all_cells_V": {"mean": -0.295, "standard_error": 0.077, "cells": 128, "mean_from_the_stack_with_no_layer": -0.03}, "r2SCAN": {"vacuum_step_hafnia_less_silica_eV": 0.193, "slab_gap_eV": 4.294, "highest_filled_state_shares": {"Si": 0.0, "O": 0.94, "Hf": 0.06, "Tb": 0.0, "Tm": 0.0}, "lowest_empty_state_shares": {"Si": 0.0, "O": 0.41, "Hf": 0.54, "Tb": 0.03, "Tm": 0.02}, "threshold_shift_V": -0.589, "largest_force_left_eV_per_angstrom": 0.525, "dopants": {"Tb": {"effective_coordination_number": 5.3, "oxygen_bond_angstrom": 2.284, "share_of_its_oxygens_on_Si": 0.55, "share_of_its_oxygens_on_Hf": 0.45}, "Tm": {"effective_coordination_number": 5.48, "oxygen_bond_angstrom": 2.228, "share_of_its_oxygens_on_Si": 0.35, "share_of_its_oxygens_on_Hf": 0.57}}, "Si_O_Si_bridges": 41, "oxygens_on_one_Si": 14, "O_O_bonds": 0}, "structure_from_the_learned_potentials": {"cell_angstrom": [10.5, 10.5, 30.0], "elements": "Si O O Si Si Si Si O O Si Si O Si O O O O O O Si O O Si O O O O Si O Si O Si O O O O O O Si O O O Si O Si O Si Si O Si O Si Si O O Si O O O O O O O Si O Si O O O O O O O O O O Hf O O O O O O Hf Hf O Hf Hf Hf Hf O Hf O O Hf Hf Hf O O O O O O Hf Hf O O O O O O O Hf O O Hf O O O O O Hf O Hf O O O O O O O Hf O Hf O Hf Hf O O O Hf O Hf Hf O Tb O O O Tm O Tb O O Tm O O Tb O Tb O Tm Tm O", "tags": "11100111110010101000110110011010100010101011100001110010100110110111010111121121121111111211121121112122112111212211122121112212122112112111221111111111111111111111", "positions_angstrom": [[6.091, 3.437, 13.635], [3.558, 5.118, 10.156], [3.413, 7.529, 10.94], [3.596, 3.694, 6.563], [5.059, 10.08, 8.383], [9.657, 8.29, 12.919], [3.069, 6.017, 11.408], [0.887, 2.278, 13.309], [5.189, 3.327, 12.294], [3.369, 9.806, 14.22], [6.963, 6.134, 8.15], [6.933, 4.547, 8.441], [9.294, 10.252, 11.072], [4.485, 0.013, 5.172], [8.108, 8.608, 13.318], [4.47, 0.942, 7.687], [7.424, 4.377, 13.204], [0.477, 1.61, 7.83], [4.698, 9.013, 7.235], [1.615, 8.083, 7.022], [3.443, 5.55, 12.864], [10.182, 5.98, 9.337], [4.222, 6.594, 6.516], [7.651, 3.769, 10.717], [7.417, 6.447, 11.582], [10.227, 4.294, 7.172], [6.672, 10.283, 8.549], [4.25, 8.887, 11.224], [5.25, 0.812, 11.756], [5.058, 1.201, 6.169], [9.982, 7.313, 11.664], [3.952, 9.093, 5.771], [10.055, 0.071, 9.694], [4.401, 7.62, 5.235], [2.312, 8.982, 5.812], [0.42, 6.954, 6.949], [10.278, 9.687, 12.292], [8.428, 6.353, 7.448], [3.064, 3.761, 9.443], [5.656, 6.439, 7.258], [3.304, 0.926, 14.366], [4.059, 3.789, 8.11], [2.856, 5.666, 16.42], [3.374, 2.537, 10.493], [7.087, 3.206, 9.313], [4.502, 2.638, 5.719], [7.608, 0.792, 7.65], [0.862, 3.185, 7.647], [8.03, 2.126, 8.522], [7.12, 7.842, 10.783], [3.647, 9.417, 12.636], [10.442, 5.969, 10.93], [9.959, 5.845, 7.688], [2.048, 3.235, 6.547], [8.202, 9.046, 10.715], [10.395, 0.1, 8.084], [6.818, 7.252, 9.321], [1.39, 3.783, 9.074], [3.802, 5.15, 5.914], [4.309, 9.68, 9.782], [4.29, 6.363, 16.521], [8.996, 0.065, 7.221], [9.548, 4.828, 11.708], [4.873, 2.214, 11.119], [0.916, 9.347, 7.823], [7.914, 4.952, 11.764], [5.763, 2.448, 9.768], [5.843, 8.535, 11.547], [6.688, 1.162, 6.334], [1.43, 5.663, 11.438], [2.917, 7.122, 7.43], [8.503, 0.952, 11.823], [1.633, 3.368, 20.114], [7.546, 6.3, 15.794], [3.706, 7.664, 21.352], [6.909, 0.211, 24.828], [8.488, 3.116, 18.591], [9.359, 1.574, 14.922], [8.839, 5.987, 23.188], [10.173, 3.677, 17.647], [9.408, 2.583, 20.156], [10.103, 3.947, 22.446], [3.492, 2.738, 17.998], [9.873, 10.172, 18.047], [1.478, 2.843, 18.123], [5.68, 1.72, 16.977], [4.779, 1.33, 18.855], [5.28, 7.008, 20.28], [0.36, 2.28, 21.446], [5.436, 5.788, 23.697], [9.157, 7.406, 20.938], [5.754, 2.265, 21.909], [6.659, 8.45, 20.904], [3.749, 9.379, 23.656], [7.243, 10.217, 20.09], [10.475, 5.896, 21.901], [7.775, 7.566, 22.481], [3.863, 5.428, 20.098], [0.918, 0.948, 18.486], [1.338, 0.511, 20.844], [6.821, 4.789, 24.671], [1.587, 1.957, 16.191], [0.541, 7.488, 22.951], [5.669, 9.83, 23.637], [2.278, 9.892, 19.338], [8.493, 1.166, 17.732], [7.583, 2.654, 22.738], [6.289, 6.101, 21.833], [6.659, 1.77, 19.912], [5.964, 10.022, 18.629], [2.161, 2.45, 22.572], [10.014, 6.806, 16.985], [2.913, 0.522, 22.4], [6.234, 7.858, 23.807], [5.988, 7.03, 18.426], [9.148, 6.801, 18.887], [3.455, 8.03, 18.87], [6.554, 0.243, 22.02], [4.795, 4.074, 22.674], [8.023, 5.159, 18.677], [3.682, 6.519, 24.199], [3.126, 3.983, 21.467], [1.092, 8.921, 17.796], [0.86, 8.111, 15.964], [8.717, 9.245, 23.099], [10.061, 0.779, 22.542], [4.373, 2.66, 20.519], [9.074, 2.374, 24.777], [0.27, 5.907, 19.818], [2.01, 5.613, 22.165], [4.629, 1.265, 23.224], [0.82, 0.928, 14.785], [8.518, 8.598, 18.108], [8.351, 0.903, 23.658], [3.548, 0.009, 17.859], [10.435, 9.33, 21.751], [8.475, 4.03, 23.872], [7.016, 10.161, 15.299], [2.131, 5.56, 17.877], [9.261, 10.106, 20.083], [2.632, 7.646, 22.955], [1.628, 9.577, 22.703], [7.447, 1.495, 15.981], [2.248, 6.61, 19.638], [10.126, 4.436, 14.291], [6.141, 5.297, 16.943], [10.156, 7.676, 14.324], [3.833, 0.129, 20.563], [1.236, 8.354, 20.345], [4.764, 8.679, 17.324], [9.985, 9.775, 15.994], [1.72, 4.506, 13.779], [7.684, 3.523, 16.597], [1.903, 6.5, 15.378], [9.307, 2.726, 13.194], [6.912, 2.033, 13.94], [1.778, 9.489, 14.645], [8.209, 8.347, 15.628], [5.338, 3.831, 14.976], [6.772, 10.425, 13.009], [2.774, 4.201, 15.704], [3.86, 2.313, 15.895], [9.272, 4.968, 16.054], [4.345, 9.068, 15.235]]}, "structure_after_r2SCAN": {"cell_angstrom": [10.5, 10.5, 30.0], "elements": "Si O O Si Si Si Si O O Si Si O Si O O O O O O Si O O Si O O O O Si O Si O Si O O O O O O Si O O O Si O Si O Si Si O Si O Si Si O O Si O O O O O O O Si O Si O O O O O O O O O O Hf O O O O O O Hf Hf O Hf Hf Hf Hf O Hf O O Hf Hf Hf O O O O O O Hf Hf O O O O O O O Hf O O Hf O O O O O Hf O Hf O O O O O O O Hf O Hf O Hf Hf O O O Hf O Hf Hf O Tb O O O Tm O Tb O O Tm O O Tb O Tb O Tm Tm O", "tags": "11100111110010101000110110011010100010101011100001110010100110110111010111121121121111111211121121112122112111212211122121112212122112112111221111111111111111111111", "positions_angstrom": [[6.372, 3.384, 13.636], [3.588, 5.216, 10.012], [3.406, 7.572, 10.94], [3.596, 3.694, 6.563], [5.059, 10.08, 8.383], [9.816, 8.318, 12.865], [3.122, 6.035, 11.328], [1.068, 1.961, 13.0], [5.4, 3.317, 12.334], [3.655, 10.272, 13.871], [6.963, 6.134, 8.15], [6.933, 4.547, 8.441], [9.28, 10.241, 11.048], [4.485, 0.013, 5.172], [8.31, 8.639, 13.404], [4.47, 0.942, 7.687], [7.73, 4.244, 13.176], [0.477, 1.61, 7.83], [4.698, 9.013, 7.235], [1.615, 8.083, 7.022], [3.616, 5.431, 12.689], [10.215, 6.014, 9.304], [4.222, 6.594, 6.516], [7.68, 3.762, 10.693], [7.437, 6.414, 11.635], [10.227, 4.294, 7.172], [6.672, 10.283, 8.549], [4.241, 8.924, 11.172], [5.349, 0.814, 11.772], [5.058, 1.201, 6.169], [9.996, 7.283, 11.633], [3.952, 9.093, 5.771], [10.017, 0.05, 9.658], [4.401, 7.62, 5.235], [2.312, 8.982, 5.812], [0.42, 6.954, 6.949], [10.369, 9.68, 12.154], [8.428, 6.353, 7.448], [3.085, 3.799, 9.449], [5.656, 6.439, 7.258], [3.523, 1.388, 14.05], [4.059, 3.789, 8.11], [3.52, 6.03, 15.962], [3.44, 2.67, 10.612], [7.09, 3.206, 9.306], [4.502, 2.638, 5.719], [7.608, 0.792, 7.65], [0.862, 3.185, 7.647], [8.03, 2.126, 8.522], [7.109, 7.806, 10.821], [3.496, 9.65, 12.378], [10.524, 5.977, 10.888], [9.959, 5.845, 7.688], [2.048, 3.235, 6.547], [8.174, 9.026, 10.756], [10.395, 0.1, 8.084], [6.82, 7.216, 9.354], [1.39, 3.783, 9.074], [3.802, 5.15, 5.914], [4.312, 9.698, 9.747], [4.991, 6.696, 16.039], [8.996, 0.065, 7.221], [9.634, 4.791, 11.572], [4.965, 2.23, 11.167], [0.916, 9.347, 7.823], [8.016, 4.933, 11.73], [5.77, 2.445, 9.762], [5.811, 8.5, 11.558], [6.688, 1.162, 6.334], [1.512, 5.682, 11.33], [2.917, 7.122, 7.43], [8.551, 0.964, 11.786], [2.414, 3.814, 19.877], [8.099, 6.255, 15.532], [4.585, 7.976, 21.064], [7.728, 0.552, 24.504], [9.069, 3.328, 18.456], [9.599, 1.722, 14.777], [9.658, 6.328, 22.864], [10.726, 4.026, 17.398], [10.573, 2.714, 19.551], [10.922, 4.288, 22.122], [3.857, 2.848, 17.88], [10.527, 10.28, 17.868], [1.818, 2.996, 18.062], [6.186, 2.122, 16.849], [5.406, 1.631, 18.655], [6.088, 7.37, 19.922], [1.212, 2.628, 21.19], [6.256, 6.128, 23.373], [9.983, 7.705, 20.642], [6.555, 2.656, 21.632], [7.482, 8.78, 20.563], [4.569, 9.72, 23.332], [8.011, 10.56, 19.761], [11.303, 6.239, 21.594], [8.595, 7.906, 22.158], [4.677, 5.758, 19.711], [1.632, 0.979, 18.045], [2.173, 0.893, 20.478], [7.641, 5.13, 24.348], [1.9, 2.392, 15.86], [1.361, 7.829, 22.628], [6.488, 10.171, 23.313], [3.013, 10.146, 18.988], [9.064, 1.239, 17.672], [8.402, 2.995, 22.414], [7.096, 6.446, 21.493], [7.496, 2.227, 19.62], [6.62, 10.372, 18.404], [2.98, 2.792, 22.248], [10.5, 6.908, 16.694], [3.733, 0.863, 22.076], [7.054, 8.199, 23.484], [6.73, 7.368, 17.99], [9.864, 6.904, 18.674], [4.281, 8.382, 18.552], [7.374, 0.584, 21.696], [5.614, 4.415, 22.35], [8.63, 5.315, 18.756], [4.502, 6.86, 23.876], [3.927, 4.369, 21.134], [1.681, 8.951, 17.609], [1.383, 8.222, 15.746], [9.537, 9.586, 22.775], [10.881, 1.12, 22.219], [5.138, 2.954, 20.254], [9.893, 2.716, 24.453], [1.064, 6.186, 19.51], [2.829, 5.954, 21.841], [5.449, 1.606, 22.9], [1.065, 1.04, 14.76], [9.191, 8.734, 18.026], [9.171, 1.244, 23.334], [4.245, 0.292, 17.44], [11.241, 9.64, 21.471], [9.295, 4.371, 23.549], [7.365, 10.102, 15.635], [2.851, 6.122, 17.454], [10.023, 10.377, 19.883], [3.452, 7.987, 22.631], [2.447, 9.918, 22.38], [7.911, 1.525, 15.978], [3.038, 6.942, 19.241], [10.722, 4.337, 13.951], [6.632, 5.414, 16.729], [10.537, 7.811, 14.206], [4.59, 0.386, 20.227], [2.092, 8.648, 20.109], [5.542, 9.092, 16.907], [10.479, 9.948, 15.829], [2.276, 3.922, 13.583], [8.286, 3.609, 16.562], [2.608, 6.934, 14.974], [9.617, 2.666, 12.882], [6.995, 1.92, 14.034], [2.29, 9.799, 14.666], [8.713, 8.318, 15.702], [5.77, 4.004, 14.961], [6.748, 10.311, 13.192], [3.332, 4.488, 15.486], [4.255, 2.491, 15.837], [9.852, 5.0, 15.692], [5.014, 9.711, 14.534]]}, "notes_on_the_results": {"known_limit": "Where our DFT code holds a lanthanide's 4f shell in the core, it uses pslibrary's PAW files with an added f projector. That projector was set by agreement with VASP, so a repeat in VASP isn't wholly independent. "}, "run_times": ["melt and quench of 2 cells with the learned potential PET-MAD, 64 runs (164 atoms): 1,967 to 5,433 s each on 4 vCPUs (AMD EPYC, Intel Xeon).", "r²SCAN relaxation in our DFT code, 128 runs (164 atoms): 155 to 978 s each on 16 vCPUs (AMD EPYC, Intel Xeon).", "HSE06 single point in our DFT code, 4 runs (164 atoms): 608 to 1,750 s each on 16 vCPUs (AMD EPYC, Intel Xeon)."]}